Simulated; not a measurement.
{"formula": "Na2LiMnF6", "space_group": "P2_1/c", "property": "relaxed structure and formation energy", "method": {"name": "r²SCAN+U (U = 1.7 eV on Mn)", "program": "dft", "known_error": "On oxides and halides with a U in our tests, it missed measured formation enthalpies by 0.03 eV per atom and volumes by 1% on average. Its competing phases and elements may have used any of our builds. Put on one zero, their energies agreed within 0.13 meV per atom in nine of ten, but about one magnetic run in fifty ended in another state."}, "notes": ["A learned potential took the relaxation's first steps, and DFT finished it. No distortion of lower symmetry was looked for, except any that an order of spins or orbitals brings, so the crystal may be unstable against one.", "The hull is built from a list of measured and predicted phases of these elements, in the same method. Most of those were relaxed by a learned potential and then loosely by DFT, which in a few left the potential's cell as it was.", "The energies of the metals with a U, and of O₂, F₂ and Cl₂, each have a shift that is fitted to measured formation enthalpies.", "In our tests on fluorides of Cr and Co, the method favoured the metal's higher valence by about 0.2 eV per metal atom, which bears on the energy above the hull.", "A label such as F1 counts that element's sites, in the structure's order.", "The formation energy is relative to bcc Na, bcc Li, Mn's fitted energy and F₂'s fitted energy.", "In our tests on five chlorides and bromides, the gap in r²SCAN with a U was up to 1.5 eV too narrow. We have tested no fluoride, whose gap may be several eV too narrow.", "r²SCAN+U can choose the wrong magnetic order, or give one to a crystal that really has none."], "caution": "Some of these results are doubtful; see the notes after them.", "values": {"formation_energy_eV_per_atom": -2.983, "energy_above_hull_meV_per_atom": 12, "band_gap_eV": 1.72, "gap_is_direct": true, "least_direct_gap_eV": 1.72, "density_g_per_cm3": 3.31, "volume_Å3_per_atom": 11.12, "magnetic_order": "ferromagnetic", "kind_of_order_is_decided_in_this_method": false, "net_moment_μB_per_formula_unit": 4.0, "dimensions_of_bonding": 3, "is_polar": false, "nearest_neighbours_Å": {"Mn–F": 1.86, "Li–F": 1.91, "Na–F": 2.27}, "neighbours": {"Na": "8 F at 2.27 to 2.80 Å [1 more F at 3.17 Å]", "Li": "6 F (2 at 1.91, 2 at 2.09 and 2 at 2.12 Å) [LiF₆ octahedron, uneven bonds]", "Mn": "6 F (2 at 1.86, 2 at 1.88 and 2 at 2.08 Å) [MnF₆ octahedron, uneven bonds]", "F1": "1 Li at 1.91 Å, 1 Mn at 2.08 Å and 3 Na (1 at 2.27, 1 at 2.50 and 1 at 2.59 Å)", "F2": "1 Mn at 1.88 Å, 1 Li at 2.12 Å and 3 Na (1 at 2.31, 1 at 2.49 and 1 at 2.80 Å)", "F3": "1 Mn at 1.86 Å, 1 Li at 2.09 Å and 2 Na at 2.31 and 2.34 Å"}, "shortest_distances_of_other_pairs_Å": {"Na–Li": 3.04, "Na–Mn": 3.13, "Na–Na": 3.68, "Li–Mn": 3.77}, "lowest_mixture_of_other_formulas": [{"formula": "Na2MnF5", "space_group": "P2_1/c", "share_of_atoms": 0.8, "formation_energy_eV_per_atom": -2.948, "structure_is_from": "the Materials Project"}, {"formula": "LiF", "space_group": "Fm-3m", "share_of_atoms": 0.2, "formation_energy_eV_per_atom": -3.182, "structure_is_from": "the Materials Project"}], "energy_above_that_mixture_meV_per_atom": 12}, "structure": {"cell": {"a": 5.387, "b": 5.475, "c": 9.102, "beta": 124.03}, "sites": [["Na", "4e", 0.2196, 0.0551, 0.7407], ["Li", "2a", 0, 0, 0], ["Mn", "2d", 0.5, 0, 0.5], ["F", "4e", 0.1409, 0.213, 0.4486], ["F", "4e", 0.2618, 0.7202, 0.4451], ["F", "4e", 0.365, 0.0361, 0.2628]], "relaxed_in": "r²SCAN+U (U = 1.7 eV on Mn)", "before_relaxation": {"source": "a calculated one from the Open Quantum Materials Database", "space_group": "P2_1/c", "cell": {"a": 5.18, "b": 5.3, "c": 8.866, "beta": 124.69}, "sites": [["Na", "4e", 0.2258, 0.0637, 0.745], ["Li", "2a", 0, 0, 0], ["Mn", "2d", 0.5, 0, 0.5], ["F", "4e", 0.126, 0.2083, 0.4445], ["F", "4e", 0.2687, 0.7048, 0.4497], ["F", "4e", 0.3594, 0.0294, 0.2557]]}}, "notes_on_the_results": {"notes": ["The lowest orders that were compared lie within 1 meV per magnetic atom of each other, so in this method the crystal would order only below about 10 K, if at all, unless other pairs of spins couple more strongly.", "Through its 8 F, Na shares faces with 1 Li and 1 Mn, edges with 4 Na, 2 Li and 2 Mn, and corners with 6 Na, 1 Li and 1 Mn. Through its 6 F, Li shares faces with 2 Na, edges with 4 Na, and corners with 2 Na and 6 Mn. Through its 6 F, Mn shares faces with 2 Na, edges with 4 Na, and corners with 2 Na and 6 Li.", "Another structure of this formula, one from the Materials Project in space group I4/mmm, lies 50 meV per atom above the crystal.", "The magnetic order is undecided, since the lowest states are too close to rank with confidence.", "The gap depends on the order: in r²SCAN+U and on the same k-points, another state, with opposed spins and no net moment, has a gap that is 0.09 eV wider.", "Occupations of the d shells' natural orbitals, out of 1 for each spin, with U = 1.7 eV on Mn: Mn, majority 1.00 × 2, 0.99 × 2, 0.34 and minority 0.21, 0.14, 0.08, 0.06 × 2.", "The electrons with a U may settle in several states, and this is the lowest that a search found in this cell.", "The band gap is direct, at Γ. Both edges of the gap belong to the majority spin."]}, "run_times": {"relaxation_and_ground_state": ["The learned potential PET-OMat, first guess at the structure, which DFT may not use (20 atoms): 12 s on 4 vCPUs (AMD EPYC).", "r²SCAN+U single point, 6 runs (20 atoms, spin-polarised): from 13 s (24 k-points, light settings) to 36 s (48 k-points) on 4 vCPUs (Intel Xeon), summing to 2.4 min.", "r²SCAN+U single point, 11 runs (spin-polarised): from 6 s (20 atoms, 48 k-points, light settings) to 45 s (40 atoms, 96 k-points) on 16 vCPUs, summing to 3.6 min.", "r²SCAN+U search for the lowest filling of the orbitals, 2 runs (20 atoms, 12 k-points, spin-polarised, light settings): 11 to 22 s each on 4 vCPUs (Intel Xeon).", "r²SCAN+U relaxation (20 atoms, 48 k-points, spin-polarised, 8 steps): 18 s on 16 vCPUs (Intel Xeon).", "r²SCAN+U single point with band energies, 2 runs (20 atoms, 192 k-points, spin-polarised): 20 s (bands at 15 k-points) and 32 s (bands at 103 k-points) on 16 vCPUs (Intel Xeon).", "Together these used 90 vCPU-minutes."]}}